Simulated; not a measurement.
{"formula": "ScZrGa2", "space_group": "Amm2", "property": "orbital make-up of the electronic states", "method": {"name": "r²SCAN, with Löwdin's projections of the states", "program": "our DFT code", "known_error": "In our tests on 61 crystals, our DFT code and VASP agreed within 0.05 eV on a centre and 1 point on a share nine times in ten, but another choice of orbitals often changes a share by 10 to 60% of itself, and typically moves a centre by 0.1 eV, or by 0.3 for an early metal's d and 0.7 for a metal's p."}, "notes": ["Our DFT code projects the states on free atoms' orbitals, made orthogonal by Löwdin's method, and our own script averages over energy, so counts and shares are approximate.", "A shell's centre is the mean energy of the middle 80% of its filled states, over all its element's atoms, and its marks are the means around their 10% and 90% points. Its count includes its share of the bonds, so a formally empty shell has one too.", "Energies are from the Fermi level, and states are counted down to −17 eV. A shell may have gaps between its marks, so its centre is a mean and needn't be a level. Weight in a distant band can pull a mark far out, and the centre too.", "Densities of states are of both spins, and are converged to about 5%, except beside narrow peaks and in dips. Those at the Fermi level are averaged over about 0.1 eV, so beside a steep edge they take in its tail.", "The rest of the states lies in shells that aren't named, such as most elements' outer s, or in no orbital, as between the atoms. Most metals' empty p shells aren't projected on, so their neighbours' counts and shares take in part of that weight.", "The d shell of Sc is wide enough to take in part of the neighbours' states, so its weight in the filled states and at the Fermi level can be too high."], "values": {"filled_shells": {"Sc 3d": {"electrons_per_atom": 1.7, "centre_eV": -1.32, "lower_mark_eV": -5.0, "upper_mark_eV": -0.2}, "Zr 4d": {"electrons_per_atom": 3.0, "centre_eV": -1.51, "lower_mark_eV": -5.0, "upper_mark_eV": -0.2}, "Ga 4s": {"electrons_per_atom": 1.1, "centre_eV": -6.45, "lower_mark_eV": -8.8, "upper_mark_eV": -3.0}, "Ga 4p": {"electrons_per_atom": 2.5, "centre_eV": -2.25, "lower_mark_eV": -6.2, "upper_mark_eV": -0.7}}, "states_at_the_fermi_level_per_eV_per_atom": 0.69, "mean_states_per_eV_per_atom_in_ranges_from_the_fermi_level": {"−1.5 to 0 eV": 0.89, "−0.3 to 0 eV": 0.8, "0 to 0.3 eV": 0.61, "0 to 1.5 eV": 0.51}, "shares_at_the_fermi_level_percent": {"Zr 4d": 42, "Sc 3d": 36, "Ga 4p": 17, "Ga 4s": 1, "the rest": 4}, "states_at_the_fermi_level_per_eV_per_atom_of_its_element": {"Sc 3d": 1.0, "Zr 4d": 1.16, "Ga 4s": 0.008, "Ga 4p": 0.24}}, "structure": {"cell": {"a": 3.813, "b": 4.021, "c": 10.187}, "sites": [["Sc", "2a", 0, 0, 0], ["Zr", "2b", 0.5, 0, 0.2792], ["Ga", "2a", 0, 0, 0.7238], ["Ga", "2b", 0.5, 0, 0.5594]], "relaxed_in": "r²SCAN", "starting_structure": "a calculated one from the Alexandria database"}, "ground_state": {"method": "r²SCAN", "program": "our DFT code", "energy_above_hull_meV_per_atom": 19, "magnetic_order": "none"}, "notes_on_the_results": {"notes": ["Within 1.5 eV of the Fermi level the density of states, per eV and atom and averaged over about 0.1 eV, is highest (1.23) at −1.10 eV. It stays above half of that from −1.58 to −0.68 eV, which reaches beyond those 1.5 eV. Within 1.5 eV of the Fermi level it is lowest (0.30) at the upper end of that range."]}, "run_times": {"this_property": ["Our DFT code, r²SCAN single point with density of states (4 atoms, 900 k-points, 5,508-point k-mesh for the density of states): 21 s on 16 vCPUs (AMD EPYC)."]}}